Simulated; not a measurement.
{"series": "Hf0.5Zr0.5O2 with 2n Al on cation sites and n W on cation sites, in a cell of 32 formula units, stress-free", "what_changes": "the number n", "about": "These values are gathered from the members' own records, and the series may have further members that aren't given here. A pair of members is compared in the methods that have both. The methods disagree on it if two put it in opposite orders, each by more than any stated margin, and it's otherwise too close to tell if one is within that margin. Signs are counted likewise. A percentage is null where the mean size is within the margin. Agreement between methods doesn't show that they're right.", "quantities": [{"quantity": "the monoclinic (P2₁/c) phase's energy over the polar phase's, in meV per formula unit", "methods_and_checks": ["DFT, from structures that the learned potential PET-MAD proposed. Each semilocal functional has its own relaxations, and any other method is a single point on those of r²SCAN+rVV10. The nearest checks against measurements follow, for r²SCAN+rVV10. The tetragonal phase's energy over the monoclinic's at 0 K, against the heats of that change in hot HfO2 and ZrO2: 28% too high on 2 values (mark 30%); the change is 98% off. This missed our marks. Whether the dopants with which one lab found a high remanent polarisation (Y, La, Sr, Ba, Nd, Sm and Er) favour polar over monoclinic HfO2, at 6.25%, more than those with a low one (Al, Ga, In, Mg, Co and Ni): 42 of 42 pairs go the right way. This met our marks. The order within either group wasn't tested. Which way HfO2's phases move with more Y, Sr, Ba, Mg or Ce, against experiment: 5 of 6 go the right way. This met our marks. The wrong one is Mg's."], "members": [{"member": "n = 0 (Hf16Zr16O64)", "r²SCAN+rVV10": -38.9, "r²SCAN": -55.7, "PBEsol": -56.4, "LDA": -44.2, "HSE06": -65.6}, {"member": "n = 1 (Zr15Hf14Al2WO64)", "r²SCAN+rVV10": -32.7, "r²SCAN": -47.1, "PBEsol": -49.8, "LDA": -38.2, "HSE06": -61.0}, {"member": "n = 2 (Hf13Zr13Al4W2O64)", "note": "The polar phase isn't kept in r²SCAN.", "PBEsol": -68.3, "HSE06": -79.0}]}, {"quantity": "the tetragonal (P4₂/nmc) phase's energy over the polar phase's, in meV per formula unit", "methods_and_checks": ["DFT, from structures that the learned potential PET-MAD proposed. Each semilocal functional has its own relaxations, and any other method is a single point on those of r²SCAN+rVV10. The nearest checks against measurements follow, for r²SCAN+rVV10. The tetragonal phase's energy over the monoclinic's at 0 K, against the heats of that change in hot HfO2 and ZrO2: 28% too high on 2 values (mark 30%); the change is 98% off. This missed our marks. Whether the dopants with which one lab found a high remanent polarisation (Y, La, Sr, Ba, Nd, Sm and Er) favour polar over monoclinic HfO2, at 6.25%, more than those with a low one (Al, Ga, In, Mg, Co and Ni): 42 of 42 pairs go the right way. This met our marks. The order within either group wasn't tested. Which way HfO2's phases move with more Y, Sr, Ba, Mg or Ce, against experiment: 5 of 6 go the right way. This met our marks. The wrong one is Mg's."], "members": [{"member": "n = 0 (Hf16Zr16O64)", "r²SCAN": 56.4, "PBEsol": 50.5, "LDA": 39.2, "HSE06": 54.2}, {"member": "n = 1 (Zr15Hf14Al2WO64)", "note": "Its own record lists a doubt. The cell that is listed as tetragonal is so only on average. It has distorted with the cell's own period, and only 52% of the Hf and Zr that could have eight bonds keep them. An undistorted tetragonal phase would lie higher.", "r²SCAN+rVV10": 4.3, "r²SCAN": 2.7, "PBEsol": 8.1, "LDA": 6.8, "HSE06": -2.0}, {"member": "n = 2 (Hf13Zr13Al4W2O64)", "note": "The polar phase isn't kept in r²SCAN. Its own record lists a doubt. The cell that is listed as tetragonal is so only on average. It has distorted with the cell's own period, and only 50% of the Hf and Zr that could have eight bonds keep them. An undistorted tetragonal phase would lie higher.", "PBEsol": -45.2, "HSE06": -51.7}]}, {"quantity": "the polar phase's gap, in eV", "methods_and_checks": ["DFT, from structures that the learned potential PET-MAD proposed. Each semilocal functional has its own relaxations, and any other method is a single point on those of r²SCAN+rVV10. The gap counts a defect's level. The nearest checks against measurements follow. The HSE06 gap, against a film of Hf0.5Zr0.5O2: 6% too high on 1 value (mark 10%). This met our marks."], "members": [{"member": "n = 0 (Hf16Zr16O64)", "r²SCAN+rVV10": 4.58, "r²SCAN": 4.58, "PBEsol": 4.03, "LDA": 4.05, "HSE06": 5.72}, {"member": "n = 1 (Zr15Hf14Al2WO64)", "r²SCAN+rVV10": 2.96, "r²SCAN": 3.03, "PBEsol": 2.61, "LDA": 2.59, "HSE06": 4.02}, {"member": "n = 2 (Hf13Zr13Al4W2O64)", "note": "The polar phase isn't kept in r²SCAN.", "r²SCAN+rVV10": 2.76, "PBEsol": 2.4, "LDA": 2.22, "HSE06": 3.8}], "agreement": {"margin": 0.03, "all methods": {"on_each_member's_sign": {"agree": 3, "disagree": 0}, "on_each_pair's_order": {"agree": 3, "disagree": 0}}, "PBEsol against r²SCAN+rVV10": {"on_each_member's_sign": {"agree": 3, "disagree": 0}, "on_each_pair's_order": {"agree": 3, "disagree": 0}, "mean_difference": -0.42, "mean_absolute_difference_as_percent_of_the_mean_size": 12.2, "mean_absolute_difference_in_changes_between_members_as_percent_of_their_mean_size": 11.0}, "LDA against r²SCAN+rVV10": {"on_each_member's_sign": {"agree": 3, "disagree": 0}, "on_each_pair's_order": {"agree": 3, "disagree": 0}, "mean_difference": -0.48, "mean_absolute_difference_as_percent_of_the_mean_size": 14.0, "mean_absolute_difference_in_changes_between_members_as_percent_of_their_mean_size": 9.3}, "HSE06 against r²SCAN+rVV10": {"on_each_member's_sign": {"agree": 3, "disagree": 0}, "on_each_pair's_order": {"agree": 3, "disagree": 0}, "mean_difference": 1.08, "mean_absolute_difference_as_percent_of_the_mean_size": 31.5, "mean_absolute_difference_in_changes_between_members_as_percent_of_their_mean_size": 5.5}, "r²SCAN against r²SCAN+rVV10": {"on_each_member's_sign": {"agree": 2, "disagree": 0}, "on_each_pair's_order": {"agree": 1, "disagree": 0}, "mean_difference": 0.035, "mean_absolute_difference_as_percent_of_the_mean_size": 0.9, "mean_absolute_difference_in_changes_between_members_as_percent_of_their_mean_size": 4.3}}}, {"quantity": "the barrier to uniform reversal by the tetragonal structure, in meV per formula unit", "methods_and_checks": ["DFT, from structures that the learned potential PET-MAD proposed. Each semilocal functional has its own relaxations, and any other method is a single point on those of r²SCAN+rVV10. A barrier is its top over the starting state, so it leaves out the larger climb from any lower structure on the way. Barriers have no measured values. The nearest checks against measurements follow, for r²SCAN+rVV10. The steepest slope of a uniform reversal's energy against its polarisation, on the route where it's least, against the coercive fields along c of (111) HfO2 films with Ce, Y or Zr: 7.7 times as large on 5 values (mark 50%). This missed our marks. Films switch by nuclei and moving walls."], "members": [{"member": "n = 0 (Hf16Zr16O64)", "r²SCAN+rVV10": 62.2, "r²SCAN": 61.1, "PBEsol": 59.2, "LDA": 56.9, "HSE06": 59.4}, {"member": "n = 1 (Zr15Hf14Al2WO64)", "r²SCAN+rVV10": 33.6, "r²SCAN": 30.6, "PBEsol": 34.1, "LDA": 36.4, "HSE06": 26.3}, {"member": "n = 2 (Hf13Zr13Al4W2O64)", "note": "No value, as the reversed state relaxed to a structure nearer to the tetragonal phase."}], "agreement": {"margin": 2.0, "all methods": {"on_each_member's_sign": {"agree": 2, "disagree": 0}, "on_each_pair's_order": {"agree": 1, "disagree": 0}}, "r²SCAN against r²SCAN+rVV10": {"on_each_member's_sign": {"agree": 2, "disagree": 0}, "on_each_pair's_order": {"agree": 1, "disagree": 0}, "mean_difference": -2.05, "mean_absolute_difference_as_percent_of_the_mean_size": 4.3, "mean_absolute_difference_in_changes_between_members_as_percent_of_their_mean_size": 6.6}, "PBEsol against r²SCAN+rVV10": {"on_each_member's_sign": {"agree": 2, "disagree": 0}, "on_each_pair's_order": {"agree": 1, "disagree": 0}, "mean_difference": -1.25, "mean_absolute_difference_as_percent_of_the_mean_size": 3.7, "mean_absolute_difference_in_changes_between_members_as_percent_of_their_mean_size": 12.2}, "LDA against r²SCAN+rVV10": {"on_each_member's_sign": {"agree": 2, "disagree": 0}, "on_each_pair's_order": {"agree": 1, "disagree": 0}, "mean_difference": -1.25, "mean_absolute_difference_as_percent_of_the_mean_size": 8.5, "mean_absolute_difference_in_changes_between_members_as_percent_of_their_mean_size": 28.3}, "HSE06 against r²SCAN+rVV10": {"on_each_member's_sign": {"agree": 2, "disagree": 0}, "on_each_pair's_order": {"agree": 1, "disagree": 0}, "mean_difference": -5.05, "mean_absolute_difference_as_percent_of_the_mean_size": 10.5, "mean_absolute_difference_in_changes_between_members_as_percent_of_their_mean_size": 15.7}}}, {"quantity": "the barrier to uniform reversal across the cation planes, in meV per formula unit", "methods_and_checks": ["DFT, from structures that the learned potential PET-MAD proposed. Each semilocal functional has its own relaxations, and any other method is a single point on those of r²SCAN+rVV10. A barrier is its top over the starting state, so it leaves out the larger climb from any lower structure on the way. Barriers have no measured values. The nearest checks against measurements follow, for r²SCAN+rVV10. The steepest slope of a uniform reversal's energy against its polarisation, on the route where it's least, against the coercive fields along c of (111) HfO2 films with Ce, Y or Zr: 7.7 times as large on 5 values (mark 50%). This missed our marks. Films switch by nuclei and moving walls."], "members": [{"member": "n = 0 (Hf16Zr16O64)", "r²SCAN+rVV10": 148.2, "r²SCAN": 161.8, "PBEsol": 152.4, "LDA": 148.3, "HSE06": 181.5}, {"member": "n = 1 (Zr15Hf14Al2WO64)", "r²SCAN+rVV10": 152.2, "r²SCAN": 161.2, "PBEsol": 151.6, "LDA": 144.9, "HSE06": 183.3}, {"member": "n = 2 (Hf13Zr13Al4W2O64)", "note": "The polar phase isn't kept in r²SCAN.", "r²SCAN+rVV10": 159.3, "PBEsol": 153.9, "LDA": 141.1, "HSE06": 193.7}], "agreement": {"margin": 2.0, "all methods": {"on_each_member's_sign": {"agree": 3, "disagree": 0}, "on_each_pair's_order": {"agree": 0, "disagree": 3}}, "PBEsol against r²SCAN+rVV10": {"on_each_member's_sign": {"agree": 3, "disagree": 0}, "on_each_pair's_order": {"agree": 1, "disagree": 0, "too_close_to_tell": 2}, "mean_difference": -0.6, "mean_absolute_difference_as_percent_of_the_mean_size": 2.2, "mean_absolute_difference_in_changes_between_members_as_percent_of_their_mean_size": 86.5}, "LDA against r²SCAN+rVV10": {"on_each_member's_sign": {"agree": 3, "disagree": 0}, "on_each_pair's_order": {"agree": 0, "disagree": 3}, "mean_difference": -8.47, "mean_absolute_difference_as_percent_of_the_mean_size": 5.6, "mean_absolute_difference_in_changes_between_members_as_percent_of_their_mean_size": 164.9}, "HSE06 against r²SCAN+rVV10": {"on_each_member's_sign": {"agree": 3, "disagree": 0}, "on_each_pair's_order": {"agree": 2, "disagree": 0, "too_close_to_tell": 1}, "mean_difference": 32.9, "mean_absolute_difference_as_percent_of_the_mean_size": 21.5, "mean_absolute_difference_in_changes_between_members_as_percent_of_their_mean_size": 29.7}, "r²SCAN against r²SCAN+rVV10": {"on_each_member's_sign": {"agree": 2, "disagree": 0}, "on_each_pair's_order": {"agree": 0, "disagree": 0, "too_close_to_tell": 1}, "mean_difference": 11.3, "mean_absolute_difference_as_percent_of_the_mean_size": 7.5, "mean_absolute_difference_in_changes_between_members_as_percent_of_their_mean_size": 115.0}}}, {"quantity": "the barrier on the lowest free path found, in meV per formula unit", "methods_and_checks": ["DFT, from structures that the learned potential PET-MAD proposed. Each semilocal functional has its own relaxations, and any other method is a single point on those of r²SCAN+rVV10. A barrier is its top over the starting state, so it leaves out the larger climb from any lower structure on the way. On a free path the rows of atoms needn't reverse in step, so its barrier depends on the cell's size. The main method is r²SCAN+rVV10. The other methods have only the saddle that is highest in the main one. Barriers have no measured values. The nearest checks against measurements follow, for r²SCAN+rVV10. The steepest slope of a uniform reversal's energy against its polarisation, on the route where it's least, against the coercive fields along c of (111) HfO2 films with Ce, Y or Zr: 7.7 times as large on 5 values (mark 50%). This missed our marks. Films switch by nuclei and moving walls."], "members": [{"member": "n = 0 (Hf16Zr16O64)", "r²SCAN+rVV10": 56.8, "r²SCAN": 61.4, "PBEsol": 56.3, "LDA": 55.9}, {"member": "n = 1 (Zr15Hf14Al2WO64)", "note": "Its own record lists a doubt. On the free path HSE06 has only a point at the r²SCAN+rVV10 top, and is much lower there. Its own top may lie elsewhere on that path and be higher. The free path's top lies at 0.66 eV a cell in PET-MAD and 0.51 in r²SCAN+rVV10, where an atom has moved 0.56 Å from the path. So the search is a poor guide here, and it wasn't tested that this saddle still joins the two states.", "r²SCAN": 10.4, "PBEsol": 19.3, "LDA": 23.8, "HSE06": 7.0}, {"member": "n = 2 (Hf13Zr13Al4W2O64)", "note": "No value, for a reason that its own record gives."}]}, {"quantity": "the polarisation that reverses by the tetragonal structure, in μC/cm²", "methods_and_checks": ["DFT, from structures that the learned potential PET-MAD proposed. Each semilocal functional has its own relaxations, and any other method is a single point on those of r²SCAN+rVV10. The nearest checks against measurements follow, for r²SCAN+rVV10. The polarisation by the tetragonal route, against spontaneous ones inferred from Y-doped HfO2 films: 12% off on 3 values (mark 20%). This met our marks. That polarisation, against √3 times the remanent one of (111) HfO2 films with Ce, Y or Zr: 2.1 times as large on 5 values (mark 20%); the changes are 46% off; 2 of 2 go the right way. This missed our marks. A remanent value counts only the part of a film that is polar and switches."], "members": [{"member": "n = 0 (Hf16Zr16O64)", "r²SCAN+rVV10": 53.8, "r²SCAN": 52.0, "PBEsol": 54.5, "LDA": 56.7}, {"member": "n = 1 (Zr15Hf14Al2WO64)", "r²SCAN+rVV10": 47.9, "r²SCAN": 42.5, "PBEsol": 48.8, "LDA": 52.0}, {"member": "n = 2 (Hf13Zr13Al4W2O64)", "note": "No value, as the reversed state relaxed to a structure nearer to the tetragonal phase."}], "agreement": {"margin": 0.3, "all methods": {"on_each_member's_sign": {"agree": 2, "disagree": 0}, "on_each_pair's_order": {"agree": 1, "disagree": 0}}, "r²SCAN against r²SCAN+rVV10": {"on_each_member's_sign": {"agree": 2, "disagree": 0}, "on_each_pair's_order": {"agree": 1, "disagree": 0}, "mean_difference": -3.6, "mean_absolute_difference_as_percent_of_the_mean_size": 7.1, "mean_absolute_difference_in_changes_between_members_as_percent_of_their_mean_size": 61.0}, "PBEsol against r²SCAN+rVV10": {"on_each_member's_sign": {"agree": 2, "disagree": 0}, "on_each_pair's_order": {"agree": 1, "disagree": 0}, "mean_difference": 0.8, "mean_absolute_difference_as_percent_of_the_mean_size": 1.6, "mean_absolute_difference_in_changes_between_members_as_percent_of_their_mean_size": 3.4}, "LDA against r²SCAN+rVV10": {"on_each_member's_sign": {"agree": 2, "disagree": 0}, "on_each_pair's_order": {"agree": 1, "disagree": 0}, "mean_difference": 3.5, "mean_absolute_difference_as_percent_of_the_mean_size": 6.9, "mean_absolute_difference_in_changes_between_members_as_percent_of_their_mean_size": 20.3}}}, {"quantity": "the polarisation that reverses across the cation planes, in μC/cm²", "methods_and_checks": ["DFT, from structures that the learned potential PET-MAD proposed. Each semilocal functional has its own relaxations, and any other method is a single point on those of r²SCAN+rVV10. The nearest checks against measurements follow, for r²SCAN+rVV10. The polarisation by the tetragonal route, against spontaneous ones inferred from Y-doped HfO2 films: 12% off on 3 values (mark 20%). This met our marks. That polarisation, against √3 times the remanent one of (111) HfO2 films with Ce, Y or Zr: 2.1 times as large on 5 values (mark 20%); the changes are 46% off; 2 of 2 go the right way. This missed our marks. A remanent value counts only the part of a film that is polar and switches."], "members": [{"member": "n = 0 (Hf16Zr16O64)", "r²SCAN+rVV10": 67.3, "r²SCAN": 68.5, "PBEsol": 67.0, "LDA": 66.7}, {"member": "n = 1 (Zr15Hf14Al2WO64)", "r²SCAN+rVV10": 77.6, "r²SCAN": 81.9, "PBEsol": 76.7, "LDA": 72.9}, {"member": "n = 2 (Hf13Zr13Al4W2O64)", "note": "The polar phase isn't kept in r²SCAN.", "r²SCAN+rVV10": 82.4, "PBEsol": 81.0, "LDA": 77.3}], "agreement": {"margin": 0.3, "all methods": {"on_each_member's_sign": {"agree": 3, "disagree": 0}, "on_each_pair's_order": {"agree": 3, "disagree": 0}}, "PBEsol against r²SCAN+rVV10": {"on_each_member's_sign": {"agree": 3, "disagree": 0}, "on_each_pair's_order": {"agree": 3, "disagree": 0}, "mean_difference": -0.867, "mean_absolute_difference_as_percent_of_the_mean_size": 1.1, "mean_absolute_difference_in_changes_between_members_as_percent_of_their_mean_size": 7.3}, "LDA against r²SCAN+rVV10": {"on_each_member's_sign": {"agree": 3, "disagree": 0}, "on_each_pair's_order": {"agree": 3, "disagree": 0}, "mean_difference": -3.47, "mean_absolute_difference_as_percent_of_the_mean_size": 4.6, "mean_absolute_difference_in_changes_between_members_as_percent_of_their_mean_size": 29.8}, "r²SCAN against r²SCAN+rVV10": {"on_each_member's_sign": {"agree": 2, "disagree": 0}, "on_each_pair's_order": {"agree": 1, "disagree": 0}, "mean_difference": 2.75, "mean_absolute_difference_as_percent_of_the_mean_size": 3.8, "mean_absolute_difference_in_changes_between_members_as_percent_of_their_mean_size": 30.1}}}]}